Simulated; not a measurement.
{"formula": "La3Sn7", "space_group": "Cmmm", "property": "electron–phonon coupling and superconductivity", "method": {"name": "Harmonic phonons and their coupling to the electrons by linear response in PBEsol, with spin–orbit coupling, and then the isotropic Eliashberg equations, with an assumed μ* of 0.13, the conventional value (arXiv:cond-mat/9604124), which we take at the phonons' root mean square energy", "program": "dft", "known_error": "In our tests on 11 heavy superconductors it gave 0.4 to 3.4 times the measured transition temperatures, and typically 0.8 times."}, "notes": ["The mesh of phonons stands for a supercell 14 Å wide. The electrons' smearing of 0.4 eV, with which the phonons were calculated, can hide a weak charge-density wave. For the sums over the Fermi surface, the phonons and their coupling were interpolated onto a much denser mesh.", "Our own script gets the gap at 0 K, which is Δ and not 2Δ, from the isotropic transition by Mitrović's fit, the coherence length from that gap, and the penetration depth from λ and the plasma energy, as means over directions for a crystal without defects.", "It's in PBEsol since we don't run r²SCAN's linear response with spin–orbit coupling."], "caution": "Some of these results are doubtful; see the notes after them.", "values": {"electron_phonon_coupling_lambda": 0.63, "lambda_by_the_element_that_moves": {"La": 0.16, "Sn": 0.47}, "three_lowest_branches_share_of_lambda_percent": 20, "most_strongly_coupled_share_of_the_zone_that_gives_half_of_lambda_percent": 43, "superconducting_temperature_K": 1.9, "superconducting_temperature_at_other_mu_star_K": {"0.10": 2.7, "0.16": 1.2}, "superconducting_temperature_anisotropic_K": 2.0, "superconducting_temperature_by_mcmillans_formula_K": 2.1, "superconducting_temperature_by_allen_and_dynes_formula_K": 2.1, "superconducting_gap_meV": 0.29, "gap_spread_percent": 25, "london_penetration_depth_nm": 70, "coherence_length_nm": 210, "sommerfeld_coefficient_with_phonon_enhancement_mJ_per_K2_per_mol_of_formula_units": 24, "states_of_both_spins_at_fermi_level_per_eV_per_atom": 0.63, "plasma_energy_eV": 3.6, "root_mean_square_fermi_speed_1e6_m_per_s": 0.46, "coupling_weighted_logarithmic_mean_phonon_energy_meV": 9.3, "coupling_weighted_root_mean_square_phonon_energy_meV": 11, "lambda_times_mean_square_phonon_energy_meV2": 77, "phonon_energy_below_which_half_of_lambda_lies_meV": 9.4, "highest_phonon_energy_meV": 20}, "structure": {"cell": {"a": 4.582, "b": 26.847, "c": 4.692}, "sites": [["La", "2a", 0, 0, 0], ["La", "4i", 0, 0.183, 0], ["Sn", "2c", 0.5, 0, 0.5], ["Sn", "4i", 0, 0.4072, 0], ["Sn", "4j", 0, 0.0939, 0.5], ["Sn", "4j", 0, 0.2858, 0.5]], "relaxed_in": "r²SCAN", "starting_structure": "a measured one from the Crystallography Open Database"}, "ground_state": {"method": "r²SCAN", "program": "dft", "energy_above_hull_meV_per_atom": 1, "magnetic_order": "none"}, "notes_on_the_results": {"notes": ["The values aren't for the structure given, but for the one to which it relaxes again in PBEsol without spin–orbit coupling, where its volume is 5.3% smaller, its cell's proportions change by 5% and its atoms move by up to 0.13 Å.", "The density of states is averaged over much less than 0.1 eV, and a mean over that range differs from it.", "The anisotropic transition temperature is from equations that let the gap vary over the Fermi surface, and follow the density of states away from the Fermi level. At a quarter of that temperature, the middle 90% of the states at the Fermi level have gaps of 0.28 to 0.36 meV, a spread of 25% of their mean.", "With an eighth of the points on the mesh for the Fermi surface, λ comes out within 1%, and the transition within 0.1 K. The density of states on the mesh for the Fermi surface is 4% above the converged one, so λ is probably about as much too high. The figure that is given for the states at the Fermi level is the converged one, and not the mesh's. The phonons' own mesh wasn't refined. The phonons were calculated directly at none of the wavevectors that would double the primitive cell, so an instability there could be missed."]}, "run_times": {"this_property": ["PBEsol single point, 2 runs (10 atoms): 10 s (30 k-points) and 21 s (432 k-points) on 4 vCPUs (AMD EPYC).", "PBEsol relaxation (10 atoms, 160 k-points, 6 steps): 12 s on 16 vCPUs (AMD EPYC).", "PBEsol+SOC DFPT electron–phonon coupling with its ground state, Boltzmann resistivity and Eliashberg equations (10 atoms, 72 k-points, 9-point q-mesh, 1,944-point fine k- and q-mesh): 87 min on 60 vCPUs (Intel Xeon).", "Together these used 87 vCPU-hours."]}}